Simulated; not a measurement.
{"formula": "RbLi2Cd2F7", "space_group": "I4/mmm", "property": "band gap", "method": {"name": "HSE06, without phonons or spin–orbit coupling, but for the values that name the coupling", "program": "dft"}, "notes": ["Coordinates of k are in the reciprocal axes of the conventional cell."], "values": {"band_gap_eV": 5.44, "gap_type": "indirect", "valence_top_at": "zone-boundary point k = (0.5, 0.5, 0)", "conduction_bottom_at": "Γ", "least_direct_gap_eV": 7.02, "least_direct_gap_at": "Γ", "band_gap_with_spin_orbit_eV": 5.43}, "structure": {"cell": {"a": 4.368, "c": 17.7}, "sites": [["Rb", "2a", 0, 0, 0], ["Li", "4d", 0, 0.5, 0.25], ["Cd", "4e", 0, 0, 0.3761], ["F", "2b", 0, 0, 0.5], ["F", "4e", 0, 0, 0.2518], ["F", "8g", 0, 0.5, 0.1308]], "relaxed_in": "r²SCAN", "starting_structure": "a calculated one from the Alexandria database"}, "ground_state": {"method": "r²SCAN", "program": "dft", "energy_above_hull_meV_per_atom": 83, "band_gap_eV": 4.15, "magnetic_order": "none"}, "notes_on_the_results": {"notes": ["The gap with spin–orbit coupling is HSE06's, less the 0.01 eV that the coupling takes from the gap in r²SCAN on this structure."], "on_the_method": {"known_error": "In our tests on ten ionic halides to which it gave 4 to 6 eV, HSE06 was 1.1 to 2.6 eV narrower than the measured band gap."}}, "run_times": {"this_property": ["HSE06 single point with band energies (12 atoms, 75 k-points, bands at 3 k-points): 16 s on 16 vCPUs (Intel Xeon).", "r²SCAN+SOC single point with band energies (12 atoms, 64 k-points, with a search for the band edges over many further k-points): 13 s on 16 vCPUs (Intel Xeon).", "Together these used 7.7 vCPU-minutes.", "Of these, the runs added for a study of the band edges with spin–orbit coupling (methods run: r²SCAN+SOC) used 3.5 vCPU-minutes.", "A calculation may also rest on runs that weren't added for it."]}}